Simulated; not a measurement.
{"formula": "Sb2Te3", "space_group": "R-3m", "property": "the elastic constants, and the bulk, shear and Young's moduli", "method": {"name": "small strains, starting from the crystal as relaxed in revPBE+D3", "program": "our DFT code", "run_in": "revPBE+D3", "as_run": ["Our DFT code strained the relaxed crystal, in revPBE+D3."], "in_general": "The cell is strained slightly along each independent direction, its atoms are relaxed, and the elastic constants are read from the stresses, in the ground state's own method and magnetic order. The moduli are Hill's means for a dense polycrystal at 0 K. They say how a perfect crystal gives at first, and nothing of when it yields or breaks. Our DFT code, VASP or ABINIT gives the forces and stresses, and our own scripts fit the constants to them. Outside our DFT code they also relax the atoms, and they correct VASP's stress for its cutoff."}, "notes": ["Our DFT code strained the relaxed crystal, in revPBE+D3."], "caution": "Some of these results are doubtful; see the notes after them.", "structure": {"cell": {"a": 4.236, "c": 29.57}, "sites": [["Sb", "6c", 0, 0, 0.3992], ["Te", "3a", 0, 0, 0], ["Te", "6c", 0, 0, 0.2092]], "relaxed_in": "revPBE+D3", "starting_structure": "a measured one from the Crystallography Open Database"}, "values": {"bulk_modulus_in_GPa": 45, "shear_modulus_in_GPa": 29, "Young's_modulus_in_GPa": 72}, "notes_on_the_results": {"notes": ["Elastic constants in GPa (atoms relaxed under strains of about 2%, x along a and y in the plane of a and b): C₁₁ = 88.6, C₁₂ = 18.5, C₁₃ = 32.0, C₃₃ = 62.1, C₄₄ = 46.1, C₁₄ = −24.4.", "A polycrystal, by Hill's mean: bulk modulus 44.8 GPa, shear modulus 29.4 GPa, Young's modulus 72.4 GPa, Poisson's ratio 0.23. The crystal is so anisotropic that the mean is only a rough guide, since Reuss's and Voigt's bounds put the shear modulus between 22.9 and 35.9 GPa.", "A strain moves atoms by up to 0.08 Å, so a constant may depend on the strain's size."]}, "run_times": {"this_calculation": ["Our DFT code, revPBE+D3 relaxation in a fixed cell for the elastic constants, 5 runs (5 atoms, 16×16×16 k-mesh): from 22 s (3 steps) to 4.5 min (5 steps) on 16 vCPUs (Intel Xeon), summing to 11 min.", "Our DFT code, revPBE+D3 single point for the elastic constants (5 atoms, 16×16×16 k-mesh): 18 s on 16 vCPUs (Intel Xeon).", "Together these used 3.1 vCPU-hours."]}}